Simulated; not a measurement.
{"formula": "Y3RuO7", "space_group": "C222_1", "property": "core-level shift in X-ray photoemission", "of": {"line": "Y 3d", "reference": "yttrium, in space group 194"}, "method": {"name": "r²SCAN without spin–orbit coupling, with a core electron taken out of one atom in a supercell of 88 atoms, and the valence electrons relaxed (ΔSCF). Our own script subtracts the reference crystal's result", "program": "VASP 6.6.1, with our DFT code and pydefect 0.10.1 for a charged supercell's images", "known_error": "Our only tests on magnets were ten lines of Fe, Co, Ni, NiO, Co₃Sn₂S₂, CuBi₂O₄ and VN (to which r²SCAN gives moments), of which divalent Cu's lay 1.5 eV below the measured one, and the others from 0.7 below to 0.4 above, while in ionic oxides without moments most lines were about 1 eV too high."}, "notes": ["The hole leaves the supercell charged. The screening part includes a correction of +0.32 eV for its periodic images, with the electrons' permittivity of 6.2 to 6.3 that our DFT code gives in PBEsol+U.", "Counted from the valence band's top, as the known error's measurements of such crystals are too, a shift tells as much of that top as of the atom's charge. Counted from the Fermi level, as most spectra are, the line would lie higher by up to that top's real distance from the conduction band. The top is r²SCAN's, whose error differs between kinds of state, so a small shift between two crystals with unlike tops may be the functional's.", "The sites of Y are numbered as the structure lists them, and a value without a site is the mean over its atoms.", "A positive shift is a higher binding energy than the reference's. The initial-state part is from the level's depth in the ground state, and the screening part is positive where the hole is screened less well than in the reference. Satellites, vibrations and surfaces are left out.", "The level's depth is from the crystal's own cell, and the screening part from two runs of the supercell with the same settings, with the hole and without. There the hole's atom is a species of its own, and the others may have softer PAW files.", "The reference was calculated at its measured structure.", "The remaining notes are on the crystal's structure and ground state.", "r²SCAN can choose the wrong magnetic order, or give one to a crystal that really has none."], "caution": "The crystal's structure or ground state is in some doubt; see the notes after the results.", "structure": {"cell": {"a": 7.414, "b": 10.412, "c": 7.361}, "sites": [["Y", "4a", 0.0211, 0, 0], ["Y", "8c", 0.2329, 0.2682, 0.7542], ["Ru", "4a", 0.5002, 0, 0], ["O", "4b", 0, 0.1301, 0.25], ["O", "4b", 0, 0.5664, 0.25], ["O", "4b", 0, 0.8622, 0.25], ["O", "8c", 0.1871, 0.3752, 0.0341], ["O", "8c", 0.2, 0.3773, 0.4739]], "relaxed_in": "r²SCAN", "starting_structure": "a calculated one from the Alexandria database"}, "values": {"binding_energy_from_the_valence_band_top_eV": 155.12, "binding_energy_shift_eV": -0.68, "initial_state_part_eV": -2.8, "screening_part_eV": 2.12, "binding_energy_from_the_valence_band_top_by_site_eV": {"Y1": 155.62, "Y2": 154.87}, "binding_energy_shift_by_site_eV": {"Y1": -0.19, "Y2": -0.93}, "initial_state_part_by_site_eV": {"Y1": -2.3, "Y2": -3.06}, "screening_part_by_site_eV": {"Y1": 2.11, "Y2": 2.13}, "counted_from": "the valence band's top", "reference_counted_from": "the Fermi level"}, "ground_state": {"method": "r²SCAN", "program": "our DFT code", "energy_above_hull_meV_per_atom": 0, "magnetic_order": "antiferromagnetic"}, "notes_on_the_results": {"notes": ["The spins were started in the crystal's antiferromagnetic order. The reference, yttrium, is calculated with no moments allowed, so any shift includes what the moments themselves do.", "The remaining notes are on the crystal's structure and ground state.", "Without a U, the gap in r²SCAN of a compound with moments on an open d shell can be several times too narrow.", "The ground state leaves out spin–orbit coupling, which is strong on Ru, and can change or remove the moments, and with them the order and any gap."]}, "run_times": {"this_property": ["Our DFT code, PBEsol+U DFPT permittivity and Born charges with their ground state (22 atoms, 128 k-points, 512-point k-mesh for the field's response in a reduced basis, spin-polarised): 5.8 min on 32 vCPUs (AMD EPYC).", "pydefect, image-charge correction: 2 s on 4 vCPUs (AMD EPYC).", "Its runs, timed or not, include those on its reference."]}}